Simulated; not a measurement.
{"formula": "Sc5HfIn4", "space_group": "P4/mmm", "property": "altermagnetism and spin splitting", "method": {"name": "r²SCAN", "program": "dft", "known_error": "Its classing of a given order agreed with a second analysis for all 137 antiferromagnets in our tests, so it is as sure as the calculated order and structure."}, "notes": ["The values leave out spin–orbit coupling.", "The remaining notes are on the crystal's structure and ground state.", "r²SCAN can give a metal moments that are too large, or that the real one lacks, and can choose the wrong order."], "caution": "The crystal's structure or ground state is in some doubt; see the notes after the results.", "values": {"is_altermagnet": false, "largest_spin_moment_within_a_sphere_μB": 0.39}, "structure": {"cell": {"a": 3.18, "c": 22.225}, "sites": [["Sc", "1a", 0, 0, 0], ["Sc", "2g", 0, 0, 0.1989], ["Sc", "2g", 0, 0, 0.398], ["Hf", "1d", 0.5, 0.5, 0.5], ["In", "2h", 0.5, 0.5, 0.0989], ["In", "2h", 0.5, 0.5, 0.2961]], "relaxed_in": "r²SCAN", "starting_structure": "a calculated one from the Alexandria database"}, "ground_state": {"method": "r²SCAN", "program": "dft", "energy_above_hull_meV_per_atom": 39, "magnetic_order": "antiferromagnetic", "kind_of_order_is_decided_in_this_method": false}, "notes_on_the_results": {"notes": ["In the calculated order, spins are parallel out to 3.18 Å, and opposed in all of the Sc1–Sc2 pairs at 4.42 Å and in none of the Sc1–Sc1 pairs at 4.50 Å. An element's sites are numbered as they come in the structure. The real crystal's pattern can be another.", "It isn't an altermagnet, since a translation takes one spin's atoms to the other's, which makes the two spins' bands the same at every k-point. None of the orders that were searched is one.", "The remaining notes are on the crystal's structure and ground state.", "The magnetic order is undecided, since the lowest states are too close to rank with confidence."]}}